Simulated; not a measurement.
{"formula": "UCo4B4", "space_group": "P4_2/nmc", "property": "Bader charges", "method": {"name": "r²SCAN, with Bader's analysis of the density", "program": "our DFT code", "known_error": "In our tests on over 100 crystals, our DFT code's and VASP's mean charges of an element differed by 0.01 e in the median, and by about 0.3 e at most, in perchlorates, where our DFT code's match a calculation with all the electrons."}, "notes": ["A Bader charge is not an oxidation state: in a salt it's usually smaller, and in an alloy it also counts how the atoms share the space.", "Our own script averages the atoms' charges, and gives any maximum of the density on a bond between two like atoms of a non-metal or metalloid to those atoms.", "Electrons between the atoms, as in an electride, count as an atom's unless the density has a maximum there.", "The values leave out spin–orbit coupling.", "The remaining notes are on the crystal's structure and ground state.", "r²SCAN puts the magnetic metals Cr, Fe and Co too low in energy beside many of their compounds, so one that has been made can seem unstable, most of all where that element is among its competing phases.", "A partly filled 5f shell has several states in r²SCAN, and a calculation can end in one that is up to 0.1 eV per atom above the lowest, with another gap and another ranking of the magnetic orders. In our tests, r²SCAN's volumes for metals with moments on uranium ran from 4% too small to 7% too large.", "DFT can miss strong correlation in the 5f bands of uranium, so the real states at the Fermi level may be quite different.", "r²SCAN can give a metal moments that are too large, or that the real one lacks, and can choose the wrong order."], "caution": "The crystal's structure or ground state is in some doubt; see the notes after the results.", "structure": {"origin_choice": 2, "cell": {"a": 5.021, "c": 6.966}, "sites": [["U", "2a", 0.75, 0.25, 0.75], ["Co", "8g", 0.25, 0.5037, 0.6157], ["B", "8g", 0.25, 0.0769, 0.9099]], "relaxed_in": "r²SCAN", "starting_structure": "a measured one from the Crystallography Open Database"}, "values": {"mean_charges_e": {"U": 1.71, "Co": 0.03, "B": -0.46}, "mean_basin_volumes_Å3": {"U": 16.7, "Co": 9.8, "B": 7.9}}, "ground_state": {"method": "r²SCAN", "program": "our DFT code", "energy_above_hull_meV_per_atom": 18, "magnetic_order": "ferrimagnetic", "kind_of_order_is_decided_in_this_method": false}, "notes_on_the_results": {"notes": ["The remaining notes are on the crystal's structure and ground state.", "The ground state's moments on uranium are the spins alone, without the orbital moments that spin–orbit coupling brings. The real moments on uranium, and their order, may be quite different, and in many such metals they vanish.", "The magnetic order is undecided, since the lowest states are too close to rank with confidence.", "In its magnetic order, a distortion strains the crystal by up to 0.7% and shifts atoms by up to 0.10 Å, which is averaged out in the structure that is given.", "Spin–orbit coupling takes the ground state's density of states at the Fermi level from 0.41 to 0.52 per eV per atom."]}, "run_times": {"this_property": ["Our DFT code, r²SCAN single point with Bader charges (18 atoms, 500 k-points, spin-polarised): 5.6 min on 16 vCPUs (AMD EPYC)."]}}